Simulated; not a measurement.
{"series": "Rh(CH3)(PF3)2* + H* → Rh(PF3)2* + CH4*, on the clean faces of conductors", "what_changes": "the face", "about": "These values are gathered from the members' own records, and the series may have further members that aren't given here. A pair of members is compared in the methods that have both. The methods disagree on it if two put it in opposite orders, each by more than any stated margin, and it's otherwise too close to tell if one is within that margin. Signs are counted likewise. A percentage is null where the mean size is within the margin. Agreement between methods doesn't show that they're right.", "quantities": [{"quantity": "the reaction's energy, in eV", "methods_and_checks": ["Plane-wave PAW DFT. rev-vdW-DF2 made the structures and vibrations, from starts that learned potentials proposed, and r²SCAN+rVV10, optB88-vdW and RPBE are single points on those structures. optB88-vdW is close kin to rev-vdW-DF2, so their agreement shows little, and RPBE has no dispersion, so it binds large fragments too weakly. A star marks what is adsorbed. Each fragment is alone in its cell on a clean face, where a film that grows is crowded and rough. Energies are electronic, with no zero-point energy unless they say so. Against 9 binding energies of H, O and small molecules on Ru, Rh and Ir, derived from measurements, the mean absolute error was 0.33 eV (29% of the mean size) in rev-vdW-DF2, 0.49 (43%) in r²SCAN+rVV10, 0.33 (29%) in optB88-vdW and 0.29 (25%) in RPBE. In rev-vdW-DF2, all of them were too strong. RPBE's error is mostly that of NH₃ and two alkanes, which it binds too weakly or not at all. In rev-vdW-DF2, 7 differences between them of over 0.2 eV (0.61 on average) were 25% off, and 100% had the right sign. So rev-vdW-DF2 missed our pass mark (0.2 eV and 25%, with differences under 50% off and 85% right in sign). Trends between faces are barely tested. No measured case had a halogen, a precursor or a large ligand, or was on Mo or a compound. In all 26 whole reactions that were checked against tabulated enthalpies (of metal halides, carbonyls and RuO₄), all four methods put the way from the gaseous precursor to the film too far uphill, by a mean 1.6 to 1.9 eV a molecule (47% to 57% of the mean size). Their spread doesn't show this error, and how it's shared among the steps is unknown."], "members": [{"member": "Rh(100)", "note": "Rh(CH3)(PF3)2* is 0.18 eV higher in rev-vdW-DF2 in the lowest pose found with no bond past the usual limit. Rh(PF3)2* has a ligand that touches its Rh only by another atom than the usual P, which is 3.09 Å away. Rh(PF3)2* has a ligand that touches its Rh only by another atom than the usual P, which is 3.09 Å away.", "rev-vdW-DF2": 0.03, "r²SCAN+rVV10": 0.03, "optB88-vdW": -0.02, "RPBE": -0.14}, {"member": "Rh(111)", "rev-vdW-DF2": -0.02, "r²SCAN+rVV10": 0.2, "optB88-vdW": -0.12, "RPBE": -0.56}, {"member": "Rh(211)", "rev-vdW-DF2": -0.44, "r²SCAN+rVV10": -0.28, "optB88-vdW": -0.59, "RPBE": -0.96}, {"member": "RhAl(110)", "rev-vdW-DF2": -0.75, "r²SCAN+rVV10": -0.67, "optB88-vdW": -0.84, "RPBE": -1.16}], "agreement": {"margin": 0.05, "all methods but RPBE": {"on_each_member's_sign": {"agree": 2, "disagree": 1, "too_close_to_tell": 1}, "on_each_pair's_order": {"agree": 5, "disagree": 1}}, "all methods": {"on_each_member's_sign": {"agree": 2, "disagree": 1, "too_close_to_tell": 1}, "on_each_pair's_order": {"agree": 5, "disagree": 1}}, "r²SCAN+rVV10 against rev-vdW-DF2": {"on_each_member's_sign": {"agree": 2, "disagree": 0, "too_close_to_tell": 2}, "on_each_pair's_order": {"agree": 5, "disagree": 0, "too_close_to_tell": 1}, "mean_difference": 0.115, "mean_absolute_difference_as_percent_of_the_mean_size": 37.1, "mean_absolute_difference_in_changes_between_members_as_percent_of_their_mean_size": 26.8}, "optB88-vdW against rev-vdW-DF2": {"on_each_member's_sign": {"agree": 2, "disagree": 0, "too_close_to_tell": 2}, "on_each_pair's_order": {"agree": 5, "disagree": 0, "too_close_to_tell": 1}, "mean_difference": -0.0975, "mean_absolute_difference_as_percent_of_the_mean_size": 31.5, "mean_absolute_difference_in_changes_between_members_as_percent_of_their_mean_size": 11.2}, "RPBE against rev-vdW-DF2": {"on_each_member's_sign": {"agree": 2, "disagree": 0, "too_close_to_tell": 2}, "on_each_pair's_order": {"agree": 5, "disagree": 0, "too_close_to_tell": 1}, "mean_difference": -0.41, "mean_absolute_difference_as_percent_of_the_mean_size": 132.3, "mean_absolute_difference_in_changes_between_members_as_percent_of_their_mean_size": 44.2}}}, {"quantity": "the barrier, as the rise from the reactants to the highest of them, the top and the products, in eV", "methods_and_checks": ["Plane-wave PAW DFT. rev-vdW-DF2 made the structures and vibrations, from starts that learned potentials proposed, and r²SCAN+rVV10, optB88-vdW and RPBE are single points on those structures. optB88-vdW is close kin to rev-vdW-DF2, so their agreement shows little, and RPBE has no dispersion, so it binds large fragments too weakly. A star marks what is adsorbed. Each fragment is alone in its cell on a clean face, where a film that grows is crowded and rough. Energies are electronic, with no zero-point energy unless they say so. Against 15 barriers of small molecules on Ru, Rh, Ir and NiAl, derived from measurements (three are those of functionals that match molecular beams, one of them RPBE), the mean absolute error was 0.41 eV (46% of the mean size) in rev-vdW-DF2, 0.50 (55%) in r²SCAN+rVV10, 0.35 (39%) in optB88-vdW and 0.16 (18%) in RPBE. On average rev-vdW-DF2 put the 7 from the gas 0.56 eV (77%) too low, the 5 splittings on the surface 0.29 eV (31%) too low and the 3 recombinations 0.28 eV (22%) too high. In rev-vdW-DF2, 29 differences between them of over 0.2 eV (0.87 on average) were 58% off, and 86% had the right sign. So rev-vdW-DF2 missed our pass mark (0.2 eV and 25%, with differences under 50% off and 85% right in sign). RPBE met it. Trends between faces are barely tested. No measured case had a halogen, a precursor or a large ligand, or was on Mo or a silicide. In all 26 whole reactions that were checked against tabulated enthalpies (of metal halides, carbonyls and RuO₄), all four methods put the way from the gaseous precursor to the film too far uphill, by a mean 1.6 to 1.9 eV a molecule (47% to 57% of the mean size). Their spread doesn't show this error, and how it's shared among the steps is unknown."], "members": [{"member": "Rh(100)", "note": "Rh(CH3)(PF3)2* is 0.18 eV higher in rev-vdW-DF2 in the lowest pose found with no bond past the usual limit. Rh(PF3)2* has a ligand that touches its Rh only by another atom than the usual P, which is 3.09 Å away. Rh(PF3)2* has a ligand that touches its Rh only by another atom than the usual P, which is 3.09 Å away. ", "rev-vdW-DF2": 0.71, "r²SCAN+rVV10": 0.86, "optB88-vdW": 0.68, "RPBE": 0.53}, {"member": "Rh(111)", "rev-vdW-DF2": 0.63, "r²SCAN+rVV10": 0.74, "optB88-vdW": 0.64, "RPBE": 0.58}, {"member": "Rh(211)", "rev-vdW-DF2": 0.92, "r²SCAN+rVV10": 1.02, "optB88-vdW": 0.9, "RPBE": 0.9}, {"member": "RhAl(110)", "rev-vdW-DF2": 0.46, "r²SCAN+rVV10": 0.52, "optB88-vdW": 0.46, "RPBE": 0.39}], "agreement": {"margin": 0.05, "all methods but RPBE": {"on_each_member's_sign": {"agree": 4, "disagree": 0}, "on_each_pair's_order": {"agree": 5, "disagree": 0, "too_close_to_tell": 1}}, "all methods": {"on_each_member's_sign": {"agree": 4, "disagree": 0}, "on_each_pair's_order": {"agree": 5, "disagree": 0, "too_close_to_tell": 1}}, "r²SCAN+rVV10 against rev-vdW-DF2": {"on_each_member's_sign": {"agree": 4, "disagree": 0}, "on_each_pair's_order": {"agree": 6, "disagree": 0}, "mean_difference": 0.105, "mean_absolute_difference_as_percent_of_the_mean_size": 15.4, "mean_absolute_difference_in_changes_between_members_as_percent_of_their_mean_size": 19.2}, "optB88-vdW against rev-vdW-DF2": {"on_each_member's_sign": {"agree": 4, "disagree": 0}, "on_each_pair's_order": {"agree": 5, "disagree": 0, "too_close_to_tell": 1}, "mean_difference": -0.01, "mean_absolute_difference_as_percent_of_the_mean_size": 2.2, "mean_absolute_difference_in_changes_between_members_as_percent_of_their_mean_size": 9.6}, "RPBE against rev-vdW-DF2": {"on_each_member's_sign": {"agree": 4, "disagree": 0}, "on_each_pair's_order": {"agree": 5, "disagree": 0, "too_close_to_tell": 1}, "mean_difference": -0.08, "mean_absolute_difference_as_percent_of_the_mean_size": 11.8, "mean_absolute_difference_in_changes_between_members_as_percent_of_their_mean_size": 34.2}}}]}